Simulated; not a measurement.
{"formula": "Fe4Al3B2", "space_group": "P4/mmm", "property": "orbital make-up of the electronic states", "method": {"name": "r²SCAN, with Löwdin's projections of the states", "program": "our DFT code", "known_error": "In our tests on 61 crystals, our DFT code and VASP agreed within 0.05 eV on a centre and 1 point on a share nine times in ten, but another choice of orbitals often changes a share by 10 to 60% of itself, and typically moves a centre by 0.1 eV, or by 0.3 for an early metal's d and 0.7 for a metal's p."}, "notes": ["Our DFT code projects the states on free atoms' orbitals, made orthogonal by Löwdin's method, and our own script averages over energy, so counts and shares are approximate.", "A shell's centre is the mean energy of the middle 80% of its filled states, over all its element's atoms, and its marks are the means around their 10% and 90% points. Its count includes its share of the bonds, so a formally empty shell has one too.", "Energies are from the Fermi level, and states are counted down to −12 eV, or −17 for Al 3p and B 2p. A shell may have gaps between its marks, so its centre is a mean and needn't be a level. Weight in a distant band can pull a mark far out, and the centre too.", "Densities of states are of both spins, and are converged to about 5%, except beside narrow peaks and in dips. Those at the Fermi level are averaged over about 0.1 eV, so beside a steep edge they take in its tail.", "The rest of the states lies in shells that aren't named, such as most elements' outer s, or in no orbital, as between the atoms. Most metals' empty p shells aren't projected on, so their neighbours' counts and shares take in part of that weight.", "The remaining notes are on the crystal's structure and ground state.", "r²SCAN puts the magnetic metals Cr, Fe and Co too low in energy beside many of their compounds, so one that has been made can seem unstable, most of all where that element is among its competing phases.", "r²SCAN can give a metal moments that are too large, or that the real one lacks, and can choose the wrong order."], "values": {"filled_shells": {"Fe 3d": {"electrons_per_atom": 7.0, "centre_eV": -2.11, "lower_mark_eV": -4.8, "upper_mark_eV": -0.6}, "Al 3p": {"electrons_per_atom": 2.2, "centre_eV": -4.71, "lower_mark_eV": -9.4, "upper_mark_eV": -1.5}, "B 2p": {"electrons_per_atom": 2.7, "centre_eV": -4.55, "lower_mark_eV": -8.0, "upper_mark_eV": -1.8}}, "states_at_the_fermi_level_per_eV_per_atom": 0.3, "mean_states_per_eV_per_atom_in_ranges_from_the_fermi_level": {"−1.5 to 0 eV": 0.95, "−0.3 to 0 eV": 0.25, "0 to 0.3 eV": 0.32, "0 to 1.5 eV": 0.43}, "shares_at_the_fermi_level_percent": {"Fe 3d": 77, "Al 3p": 9, "B 2p": 7, "the rest": 8}, "states_at_the_fermi_level_per_eV_per_atom_of_its_element": {"Fe 3d": 0.52, "Al 3p": 0.08, "B 2p": 0.095}}, "structure": {"cell": {"a": 8.059, "c": 2.789}, "sites": [["Fe", "4j", 0.3222, 0.3222, 0], ["Fe", "4l", 0.2608, 0, 0], ["Al", "1b", 0, 0, 0.5], ["Al", "1d", 0.5, 0.5, 0.5], ["Al", "4o", 0.1588, 0.5, 0.5], ["B", "4k", 0.1976, 0.1976, 0.5]], "relaxed_in": "r²SCAN", "starting_structure": "a guess, made by putting other elements into another crystal's structure, and relaxing or resizing it with learned potentials"}, "ground_state": {"method": "r²SCAN", "program": "our DFT code", "energy_above_hull_meV_per_atom": 43, "magnetic_order": "antiferromagnetic"}, "notes_on_the_results": {"notes": ["Within 1.5 eV of the Fermi level the density of states, per eV and atom and averaged over about 0.1 eV, is highest (1.40) at −1.20 eV. It stays above half of that from −2.88 to −0.38 eV, which reaches beyond those 1.5 eV. Within 1.5 eV of the Fermi level it is lowest (0.20) at +0.45 eV."]}, "run_times": {"this_property": ["Our DFT code, r²SCAN single point with density of states (36 atoms, 175 k-points, 768-point k-mesh for the density of states, spin-polarised): 2.2 min on 16 vCPUs (AMD EPYC)."]}}